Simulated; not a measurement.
{"formula": "Ba2As2Se5", "space_group": "Cc", "property": "band gap", "method": {"name": "HSE06, without phonons or spin–orbit coupling", "program": "dft", "known_error": "In our tests HSE06 closed several narrow gaps, of up to 0.3 eV, and an optical one of 0.75 eV. A zero can also be false where the real crystal has a lower symmetry."}, "notes": ["The calculation keeps the crystal's symmetry, so it could miss a gap that needs orbitals or charges to order, or atoms to pair."], "caution": "The crystal's structure or ground state is in some doubt; see the notes after the results.", "structure": {"cell": {"a": 23.194, "b": 7.164, "c": 7.18, "beta": 106.47}, "sites": [["Ba", "4a", 0, 0.2412, 0], ["Ba", "4a", 0.1993, 0.2565, 0.1728], ["As", "4a", 0.1189, 0.2484, 0.5737], ["As", "4a", 0.3616, 0.3326, 0.9321], ["Se", "4a", 0.0959, 0.5, 0.3389], ["Se", "4a", 0.0986, 0.0025, 0.8405], ["Se", "4a", 0.2269, 0.2492, 0.6844], ["Se", "4a", 0.3521, 0.3554, 0.2982], ["Se", "4a", 0.462, 0.2573, 0.9701]], "relaxed_in": "r²SCAN+rVV10", "starting_structure": "a calculated one from the Alexandria database"}, "values": {"band_gap_eV": 0.0}, "measured": ["Measured on Ba2As2Se5 (monoclinic Ba2As2Se5 type, P21): band gap 1.45 eV (powder, diffuse reflectance)."], "ground_state": {"method": "r²SCAN+rVV10", "program": "dft", "energy_above_hull_meV_per_atom": 109, "band_gap_eV": 0.0, "magnetic_order": "none"}, "notes_on_the_results": {"notes": ["The valence and conduction bands overlap, by at least 0.06 eV.", "The remaining notes are on the crystal's structure and ground state.", "The crystal lies 109 meV per atom above another structure of this formula, a measured one (COD 1518077) in space group P2_1."]}, "run_times": {"this_property": ["HSE06 single point with band energies (18 atoms, 36 k-points, bands at 8 k-points): 4.0 min on 32 vCPUs (Intel Xeon)."]}}